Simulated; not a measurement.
{"formula": "RbInThBr6", "space_group": "P-31c", "property": "spin–orbit splittings at the band edges", "method": {"name": "r²SCAN with spin–orbit coupling", "program": "dft", "known_error": "In our tests on 11 semiconductors with no atom heavier than tellurium, r²SCAN's split-off energies were typically 5% under the measured ones (in Carrier and Wei, arXiv:cond-mat/0403409), while its gaps are usually too narrow, and its spin splittings have had only one test against measurement (Sakano et al., arXiv:1205.3005)."}, "notes": ["The bands, and so the gap, were made self-consistent with spin–orbit coupling, with no atom moved.", "The crystal has an inversion, which with time reversal keeps every level twofold, so no band's spins are split.", "Coordinates of k are in the reciprocal axes of the conventional cell.", "The remaining notes are on the crystal's structure and ground state.", "The gap of a halide in r²SCAN+rVV10 is typically 25 to 35% too narrow, by our tests.", "With spin–orbit coupling a gap in r²SCAN+rVV10 is usually too narrow, so it needn't be nearer the real one than the gap without."], "values": {"r²SCAN_gap_without_the_coupling_eV": 3.43, "r²SCAN_gap_with_the_coupling_eV": 3.31, "valence_top_at": "near k = (0.33, 0.33, 0.17)", "conduction_bottom_at": "near k = (0.33, 0.33, 0.17)", "valence_spin_splitting_meV": 0, "valence_spin_splitting_coefficient_α_eV_Å": 0, "conduction_spin_splitting_meV": 0, "conduction_spin_splitting_coefficient_α_eV_Å": 0}, "structure": {"cell": {"a": 8.111, "c": 12.941}, "sites": [["Rb", "2b", 0, 0, 0], ["In", "2c", "1/3", "2/3", 0.25], ["Th", "2d", "2/3", "1/3", 0.25], ["Br", "12i", 0.0381, 0.3841, 0.6257]], "relaxed_in": "r²SCAN+rVV10", "starting_structure": "a calculated one from the Alexandria database"}, "ground_state": {"method": "r²SCAN+rVV10", "program": "dft", "energy_above_hull_meV_per_atom": 58, "magnetic_order": "none"}, "notes_on_the_results": {"notes": ["Without the coupling, neither edge is a threefold level that lies clear of the other bands, so no split-off energy is given."]}, "run_times": {"this_property": ["r²SCAN single point, 2 runs (18 atoms): 19 s (18 k-points) and 28 s (75 k-points) on 4 vCPUs (Intel Xeon).", "r²SCAN single point with band energies, 2 runs (18 atoms, 18 k-points): 10 s (bands at 18 k-points) and 21 s (bands at 33 k-points) on 16 vCPUs (Intel Xeon).", "r²SCAN+SOC single point with band energies (18 atoms, 18 k-points, with a search for the band edges over many further k-points): 35 s on 16 vCPUs (Intel Xeon).", "Together these used 21 vCPU-minutes."]}}